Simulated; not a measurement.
{"formula": "Hf3AuIn2", "space_group": "P4/mmm", "property": "electric field gradients and quadrupole couplings", "method": {"name": "r²SCAN", "program": "dft", "known_error": "These runs use's own PAW data, which differ from the ground state's."}, "notes": ["The gradients are for atoms at rest. Vzz is the tensor's principal value of largest size. A coupling is the size of eQVzz/h, for the isotope's tabulated quadrupole moment Q (Stone, IAEA, INDC(NDS)-0833, 2021). A site's number counts its element's sites in the structure's order.", "Spin–orbit coupling is left out, which can move the gradients at and beside Hf, Au and In. In our tests it moved some heavy elements' by next to nothing, and Bi's in Bi₂Se₃ by over half."], "caution": "Some of these results are doubtful; see the notes after them.", "values": {"sites": {"Hf1": {"Vzz_1e21_V_per_m2": 15.5, "asymmetry": 0.0, "isotope": "177Hf", "quadrupole_coupling_size_MHz": 1262, "highest_NQR_line_MHz": 270}, "Hf2": {"Vzz_1e21_V_per_m2": 10.7, "asymmetry": 0.0, "isotope": "177Hf", "quadrupole_coupling_size_MHz": 872, "highest_NQR_line_MHz": 187}, "Au": {"Vzz_1e21_V_per_m2": -22.1, "asymmetry": 0.0, "Vzz_axis": "along c", "isotope": "197Au", "quadrupole_coupling_size_MHz": 292, "highest_NQR_line_MHz": 146}, "In": {"Vzz_1e21_V_per_m2": -14.2, "asymmetry": 0.0, "isotope": "115In", "quadrupole_coupling_size_MHz": 264, "highest_NQR_line_MHz": 44.0}}}, "structure": {"cell": {"a": 3.099, "c": 12.836}, "sites": [["Hf", "1a", 0, 0, 0], ["Hf", "2g", 0, 0, 0.3464], ["Au", "1d", 0.5, 0.5, 0.5], ["In", "2h", 0.5, 0.5, 0.1733]], "relaxed_in": "r²SCAN", "starting_structure": "a calculated one from the Alexandria database"}, "ground_state": {"method": "r²SCAN", "program": "dft", "energy_above_hull_meV_per_atom": 43, "magnetic_order": "none"}, "notes_on_the_results": {"notes": ["By Löwdin's projections in the DFT code, Au's d orbitals hold 9.50 electrons, and dxy + dx²−y² − (dxz + dyz)/2 − dz² is +0.06, with z along the axis of Vzz. These counts move charge from anions to cations, so they compare only between sites with like neighbours, and to about 0.03 electron. A positive imbalance makes Vzz more positive, but uneven p orbitals, which aren't counted, often outweigh it.", "The gradient at Au is less sure than the known error says. Those of linear gold(I) were 11 to 38% too small, and those of square-planar gold(III) up to 1.9 mm/s off, most of all where the measured one is near zero.", "At Hf1, Hf2 and In, a coarser mesh of k-points may change the gradient by up to a quarter, or by 0.04 × 10²¹ V/m² where it is small."]}, "run_times": {"this_property": ["r²SCAN single point with electric field gradients (6 atoms, 3,136 k-points): 48 s on 4 vCPUs (Intel Xeon).", "r²SCAN single point with electric field gradients on a coarser k-mesh as a check (6 atoms, 1,536 k-points): 59 s on 4 vCPUs (Intel Xeon).", "r²SCAN single point (6 atoms, 726 k-points): 24 s on 4 vCPUs (AMD EPYC).", "Together these used 8.7 vCPU-minutes."]}}